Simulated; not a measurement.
{"formula": "NdAuSb", "space_group": "P6_3/mmc", "property": "electric field gradients and quadrupole couplings", "method": {"name": "r²SCAN", "program": "our DFT code", "known_error": "These runs use's own PAW data, which differ from the ground state's."}, "notes": ["The gradients are for atoms at rest. Vzz is the tensor's principal value of largest size. A coupling is the size of eQVzz/h, for the isotope's tabulated quadrupole moment Q (Stone, IAEA, INDC(NDS)-0833, 2021). A site's number counts its element's sites in the structure's order.", "Spin–orbit coupling is left out, which can move the gradients at and beside Au and Sb. In our tests it moved some heavy elements' by next to nothing, and Bi's in Bi₂Se₃ by over half.", "In our tests on five metals of lanthanides with 4f in the core, each relaxed in both codes, our DFT code's and VASP's gradients at atoms other than the lanthanide and Pt differed by up to a quarter, and small ones and their asymmetries by more.", "Any hyperfine field from the 4f moments of Nd is left out.", "The remaining notes are on the crystal's structure and ground state.", "Nd is calculated as trivalent, with its 4f electrons held in the core, so their moment and levels are left out. Its PAW file is pslibrary's, regenerated with an added f projector that was set by agreement with VASP.", "The ground state's values with spin–orbit coupling are our DFT code's without it, plus the changes that VASP finds in r²SCAN, since our DFT code can't add it with our PAW files that hold 4f electrons in the core."], "caution": "Some of these results are doubtful; see the notes after them.", "structure": {"cell": {"a": 4.621, "c": 16.819}, "sites": [["Nd", "2a", 0, 0, 0], ["Nd", "2b", 0, 0, 0.25], ["Au", "4f", "1/3", "2/3", 0.1618], ["Sb", "4f", "1/3", "2/3", 0.6103]], "relaxed_in": "r²SCAN", "starting_structure": "a measured one from the Crystallography Open Database"}, "values": {"sites": {"Nd1": {"Vzz_1e21_V_per_m2": null}, "Nd2": {"Vzz_1e21_V_per_m2": null}, "Au": {"Vzz_1e21_V_per_m2": -5.24, "asymmetry": 0.0, "Vzz_axis": "along c (towards a neighbouring Au)", "isotope": "197Au", "quadrupole_coupling_size_MHz": 69.3, "highest_NQR_line_MHz": 34.6}, "Sb": {"Vzz_1e21_V_per_m2": -11.2, "asymmetry": 0.0, "isotope": "121Sb", "quadrupole_coupling_size_MHz": 146, "highest_NQR_line_MHz": 43.9}}}, "ground_state": {"method": "r²SCAN", "program": "our DFT code", "energy_above_hull_meV_per_atom": 2, "magnetic_order_without_4f_moments": "none"}, "notes_on_the_results": {"notes": ["In 10²¹ V/m², Vzz comes out as +0.8 (asymmetry 0.00) at Nd1 and +7.27 (asymmetry 0.00) at Nd2. That isn't given as a value, since the 4f electrons are frozen as a round shell, which leaves out their own gradient.", "By Löwdin's projections in our DFT code, Au's d orbitals hold 9.64 electrons, and dxy + dx²−y² − (dxz + dyz)/2 − dz² is −0.06, with z along the axis of Vzz. These counts move charge from anions to cations, so they compare only between sites with like neighbours, and to about 0.03 electron. A positive imbalance makes Vzz more positive, but uneven p orbitals, which aren't counted, often outweigh it.", "The gradient at Au is less sure than the known error says. Those of linear gold(I) were 11 to 38% too small, and those of square-planar gold(III) up to 1.9 mm/s off, most of all where the measured one is near zero.", "At Sb, a coarser mesh of k-points may change the gradient by up to a quarter, or by 0.04 × 10²¹ V/m² where it is small.", "The remaining notes are on the crystal's structure and ground state.", "The ground state's bands, in r²SCAN, touch or overlap only slightly, and that functional can close a real gap."]}, "run_times": {"this_property": ["Our DFT code, r²SCAN single point with electric field gradients (12 atoms, 784 k-points): 72 s on 4 vCPUs (Intel Xeon).", "Our DFT code, r²SCAN single point with electric field gradients on a coarser k-mesh as a check (12 atoms, 363 k-points): 23 s on 4 vCPUs (Intel Xeon).", "Our DFT code, r²SCAN single point (12 atoms, 363 k-points): 30 s on 4 vCPUs (AMD EPYC).", "Together these used 8.3 vCPU-minutes."]}}